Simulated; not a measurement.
{"series": "Core levels after adsorption of HfCl4 on AlN(10-10)", "what_changes": "how the surface is ended", "about": "These values are gathered from the members' own records, and the series may have further members that aren't given here. A pair of members is compared in the methods that have both. The methods disagree on it if two put it in opposite orders, each by more than any stated margin, and it's otherwise too close to tell if one is within that margin. Signs are counted likewise. A percentage is null where the mean size is within the margin. Agreement between methods doesn't show that they're right.", "quantities": [{"quantity": "Hf 4f7/2 binding energy from the clean face's vacuum level, in eV", "methods_and_checks": ["Plane-wave PAW DFT in VASP 6.6.1, as the difference of total energies with and without a core hole, corrected on a surface for the hole's periodic images. Each functional takes the same structure, which r²SCAN+rVV10 in our DFT code relaxed, mostly from a learned potential's proposal. Each element's binding energies are tied to one measured line, so the functionals' agreement on their size shows little, and it's their changes between members that test them. The runs have a frozen core, and on our test molecules r²SCAN's 2p shifts of Al, Si, P and S were on average 6 to 7% larger than all-electron PySCF's, by up to 0.6 eV, and some metals' were off by as large a share or more. A small shift whose initial- and final-state parts nearly cancel can be off by a larger one. A member with unlike atoms of an element gives the sort that its note names. Unless the quantity names an element, that atom can be of another element from one member to the next, as the one that binds comes first. Outside metals each face has its own zero, its vacuum level, so a change of binding energy between faces includes that of their potentials, and spectra wouldn't show it as it stands. Members can differ in their site and coverage, and their own records have the known errors."], "members": [{"member": "bare AlN(10-10)", "note": "4f7/2 of Hf in HfCl4, bonded to 4 Cl, and to 2 N of the surface; its own record has a doubt; its sort is unchecked against measurements. Its energy was slow to settle, probably as electrons drifted into a level that the hole pulls down, so every functional's value may include some or all of that transfer.", "r²SCAN": 22.35, "HSE06": 22.36, "PBEsol": 21.95}, {"member": "AlN(10-10), with one F on each top Al and one H on each top N", "note": "4f7/2 of Hf in HfCl4, bonded to 4 Cl, and to 2 F of the surface; its sort is unchecked against measurements", "r²SCAN": 23.1, "HSE06": 23.11, "PBEsol": 22.66}, {"member": "AlN(10-10), with one NH₂ on each top Al and one H on each top N", "note": "4f7/2 of Hf in HfCl4, bonded to 4 Cl, and to 2 N of the surface; its sort is unchecked against measurements", "r²SCAN": 21.04, "HSE06": 21.01, "PBEsol": 20.59}, {"member": "AlN(10-10), with one OH on each top Al and one H on each top N", "note": "4f7/2 of Hf in HfCl4, bonded to 4 Cl, and to 2 O of the surface; its sort is unchecked against measurements", "r²SCAN": 21.95, "HSE06": 21.96, "PBEsol": 21.48}], "agreement": {"margin": 0.1, "all methods": {"on_each_member's_sign": {"agree": 4, "disagree": 0}, "on_each_pair's_order": {"agree": 6, "disagree": 0}}, "HSE06 against r²SCAN": {"on_each_member's_sign": {"agree": 4, "disagree": 0}, "on_each_pair's_order": {"agree": 6, "disagree": 0}, "mean_difference": 0.0, "mean_absolute_difference_as_percent_of_the_mean_size": 0.1, "mean_absolute_difference_in_changes_between_members_as_percent_of_their_mean_size": 1.8}, "PBEsol against r²SCAN": {"on_each_member's_sign": {"agree": 4, "disagree": 0}, "on_each_pair's_order": {"agree": 6, "disagree": 0}, "mean_difference": -0.44, "mean_absolute_difference_as_percent_of_the_mean_size": 2.0, "mean_absolute_difference_in_changes_between_members_as_percent_of_their_mean_size": 3.3}}}, {"quantity": "shift from free HfCl4's Hf bonded to 4 Cl, in eV", "methods_and_checks": ["Plane-wave PAW DFT in VASP 6.6.1, as the difference of total energies with and without a core hole, corrected on a surface for the hole's periodic images. Each functional takes the same structure, which r²SCAN+rVV10 in our DFT code relaxed, mostly from a learned potential's proposal. Each element's binding energies are tied to one measured line, so the functionals' agreement on their size shows little, and it's their changes between members that test them. The runs have a frozen core, and on our test molecules r²SCAN's 2p shifts of Al, Si, P and S were on average 6 to 7% larger than all-electron PySCF's, by up to 0.6 eV, and some metals' were off by as large a share or more. A small shift whose initial- and final-state parts nearly cancel can be off by a larger one. A member with unlike atoms of an element gives the sort that its note names. Unless the quantity names an element, that atom can be of another element from one member to the next, as the one that binds comes first. Outside metals each face has its own zero, its vacuum level, so a change of binding energy between faces includes that of their potentials, and spectra wouldn't show it as it stands. Members can differ in their site and coverage, and their own records have the known errors."], "members": [{"member": "bare AlN(10-10)", "note": "4f7/2 of Hf in HfCl4, bonded to 4 Cl, and to 2 N of the surface; counted from free HfCl4's Hf bonded to 4 Cl; its own record has a doubt; its sort is unchecked against measurements. Its energy was slow to settle, probably as electrons drifted into a level that the hole pulls down, so every functional's value may include some or all of that transfer.", "r²SCAN": -1.92, "HSE06": -1.91, "PBEsol": -1.94}, {"member": "AlN(10-10), with one F on each top Al and one H on each top N", "note": "4f7/2 of Hf in HfCl4, bonded to 4 Cl, and to 2 F of the surface; counted from free HfCl4's Hf bonded to 4 Cl; its sort is unchecked against measurements", "r²SCAN": -1.17, "HSE06": -1.16, "PBEsol": -1.23}, {"member": "AlN(10-10), with one NH₂ on each top Al and one H on each top N", "note": "4f7/2 of Hf in HfCl4, bonded to 4 Cl, and to 2 N of the surface; counted from free HfCl4's Hf bonded to 4 Cl; its sort is unchecked against measurements", "r²SCAN": -3.23, "HSE06": -3.26, "PBEsol": -3.3}, {"member": "AlN(10-10), with one OH on each top Al and one H on each top N", "note": "4f7/2 of Hf in HfCl4, bonded to 4 Cl, and to 2 O of the surface; counted from free HfCl4's Hf bonded to 4 Cl; its sort is unchecked against measurements", "r²SCAN": -2.32, "HSE06": -2.31, "PBEsol": -2.41}], "agreement": {"margin": 0.1, "all methods": {"on_each_member's_sign": {"agree": 4, "disagree": 0}, "on_each_pair's_order": {"agree": 6, "disagree": 0}}, "HSE06 against r²SCAN": {"on_each_member's_sign": {"agree": 4, "disagree": 0}, "on_each_pair's_order": {"agree": 6, "disagree": 0}, "mean_difference": 0.0, "mean_absolute_difference_as_percent_of_the_mean_size": 0.7, "mean_absolute_difference_in_changes_between_members_as_percent_of_their_mean_size": 1.8}, "PBEsol against r²SCAN": {"on_each_member's_sign": {"agree": 4, "disagree": 0}, "on_each_pair's_order": {"agree": 6, "disagree": 0}, "mean_difference": -0.06, "mean_absolute_difference_as_percent_of_the_mean_size": 2.8, "mean_absolute_difference_in_changes_between_members_as_percent_of_their_mean_size": 3.3}}}, {"quantity": "Cl 2p3/2 binding energy from the clean face's vacuum level, in eV", "methods_and_checks": ["Plane-wave PAW DFT in VASP 6.6.1, as the difference of total energies with and without a core hole, corrected on a surface for the hole's periodic images. Each functional takes the same structure, which r²SCAN+rVV10 in our DFT code relaxed, mostly from a learned potential's proposal. Each element's binding energies are tied to one measured line, so the functionals' agreement on their size shows little, and it's their changes between members that test them. The runs have a frozen core, and on our test molecules r²SCAN's 2p shifts of Al, Si, P and S were on average 6 to 7% larger than all-electron PySCF's, by up to 0.6 eV, and some metals' were off by as large a share or more. A small shift whose initial- and final-state parts nearly cancel can be off by a larger one. A member with unlike atoms of an element gives the sort that its note names. Unless the quantity names an element, that atom can be of another element from one member to the next, as the one that binds comes first. Outside metals each face has its own zero, its vacuum level, so a change of binding energy between faces includes that of their potentials, and spectra wouldn't show it as it stands. Members can differ in their site and coverage, and their own records have the known errors."], "members": [{"member": "bare AlN(10-10)", "note": "2p3/2 of Cl in HfCl4, bonded to Hf, and to Al of the surface; its sort is unchecked against measurements", "r²SCAN": 204.49, "HSE06": 204.46, "PBEsol": 204.47}, {"member": "AlN(10-10), with one F on each top Al and one H on each top N", "note": "2p3/2 of Cl in HfCl4, bonded to Hf; its sort is unchecked against measurements", "r²SCAN": 204.43, "HSE06": 204.44, "PBEsol": 204.44}, {"member": "AlN(10-10), with one NH₂ on each top Al and one H on each top N", "note": "2p3/2 of Cl in HfCl4, bonded to Hf; its sort is unchecked against measurements", "r²SCAN": 202.48, "HSE06": 202.47, "PBEsol": 202.5}, {"member": "AlN(10-10), with one OH on each top Al and one H on each top N", "note": "2p3/2 of Cl in HfCl4, bonded to Hf; its sort is unchecked against measurements", "r²SCAN": 203.18, "HSE06": 203.19, "PBEsol": 203.19}], "agreement": {"margin": 0.1, "all methods": {"on_each_member's_sign": {"agree": 4, "disagree": 0}, "on_each_pair's_order": {"agree": 5, "disagree": 0, "too_close_to_tell": 1}}, "HSE06 against r²SCAN": {"on_each_member's_sign": {"agree": 4, "disagree": 0}, "on_each_pair's_order": {"agree": 5, "disagree": 0, "too_close_to_tell": 1}, "mean_difference": -0.005, "mean_absolute_difference_as_percent_of_the_mean_size": 0.0, "mean_absolute_difference_in_changes_between_members_as_percent_of_their_mean_size": 1.9}, "PBEsol against r²SCAN": {"on_each_member's_sign": {"agree": 4, "disagree": 0}, "on_each_pair's_order": {"agree": 5, "disagree": 0, "too_close_to_tell": 1}, "mean_difference": 0.005, "mean_absolute_difference_as_percent_of_the_mean_size": 0.0, "mean_absolute_difference_in_changes_between_members_as_percent_of_their_mean_size": 1.6}}}, {"quantity": "shift from free HfCl4's Cl bonded to Hf, in eV", "methods_and_checks": ["Plane-wave PAW DFT in VASP 6.6.1, as the difference of total energies with and without a core hole, corrected on a surface for the hole's periodic images. Each functional takes the same structure, which r²SCAN+rVV10 in our DFT code relaxed, mostly from a learned potential's proposal. Each element's binding energies are tied to one measured line, so the functionals' agreement on their size shows little, and it's their changes between members that test them. The runs have a frozen core, and on our test molecules r²SCAN's 2p shifts of Al, Si, P and S were on average 6 to 7% larger than all-electron PySCF's, by up to 0.6 eV, and some metals' were off by as large a share or more. A small shift whose initial- and final-state parts nearly cancel can be off by a larger one. A member with unlike atoms of an element gives the sort that its note names. Unless the quantity names an element, that atom can be of another element from one member to the next, as the one that binds comes first. Outside metals each face has its own zero, its vacuum level, so a change of binding energy between faces includes that of their potentials, and spectra wouldn't show it as it stands. Members can differ in their site and coverage, and their own records have the known errors."], "members": [{"member": "bare AlN(10-10)", "note": "2p3/2 of Cl in HfCl4, bonded to Hf, and to Al of the surface; counted from free HfCl4's Cl bonded to Hf; its sort is unchecked against measurements", "r²SCAN": -1.64, "HSE06": -1.69, "PBEsol": -1.67}, {"member": "AlN(10-10), with one F on each top Al and one H on each top N", "note": "2p3/2 of Cl in HfCl4, bonded to Hf; counted from free HfCl4's Cl bonded to Hf; its sort is unchecked against measurements", "r²SCAN": -1.7, "HSE06": -1.71, "PBEsol": -1.7}, {"member": "AlN(10-10), with one NH₂ on each top Al and one H on each top N", "note": "2p3/2 of Cl in HfCl4, bonded to Hf; counted from free HfCl4's Cl bonded to Hf; its sort is unchecked against measurements", "r²SCAN": -3.65, "HSE06": -3.68, "PBEsol": -3.64}, {"member": "AlN(10-10), with one OH on each top Al and one H on each top N", "note": "2p3/2 of Cl in HfCl4, bonded to Hf; counted from free HfCl4's Cl bonded to Hf; its sort is unchecked against measurements", "r²SCAN": -2.95, "HSE06": -2.96, "PBEsol": -2.95}], "agreement": {"margin": 0.1, "all methods": {"on_each_member's_sign": {"agree": 4, "disagree": 0}, "on_each_pair's_order": {"agree": 5, "disagree": 0, "too_close_to_tell": 1}}, "HSE06 against r²SCAN": {"on_each_member's_sign": {"agree": 4, "disagree": 0}, "on_each_pair's_order": {"agree": 5, "disagree": 0, "too_close_to_tell": 1}, "mean_difference": -0.025, "mean_absolute_difference_as_percent_of_the_mean_size": 1.0, "mean_absolute_difference_in_changes_between_members_as_percent_of_their_mean_size": 1.9}, "PBEsol against r²SCAN": {"on_each_member's_sign": {"agree": 4, "disagree": 0}, "on_each_pair's_order": {"agree": 5, "disagree": 0, "too_close_to_tell": 1}, "mean_difference": -0.005, "mean_absolute_difference_as_percent_of_the_mean_size": 0.4, "mean_absolute_difference_in_changes_between_members_as_percent_of_their_mean_size": 1.6}}}, {"quantity": "shift from the substrate's own line, of a surface atom that the species has changed, in eV", "methods_and_checks": ["Plane-wave PAW DFT in VASP 6.6.1, as the difference of total energies with and without a core hole, corrected on a surface for the hole's periodic images. Each functional takes the same structure, which r²SCAN+rVV10 in our DFT code relaxed, mostly from a learned potential's proposal. Each element's binding energies are tied to one measured line, so the functionals' agreement on their size shows little, and it's their changes between members that test them. The runs have a frozen core, and on our test molecules r²SCAN's 2p shifts of Al, Si, P and S were on average 6 to 7% larger than all-electron PySCF's, by up to 0.6 eV, and some metals' were off by as large a share or more. A small shift whose initial- and final-state parts nearly cancel can be off by a larger one. A member with unlike atoms of an element gives the sort that its note names. Unless the quantity names an element, that atom can be of another element from one member to the next, as the one that binds comes first. Outside metals each face has its own zero, its vacuum level, so a change of binding energy between faces includes that of their potentials, and spectra wouldn't show it as it stands. Members can differ in their site and coverage, and their own records have the known errors."], "members": [{"member": "bare AlN(10-10)", "note": "2p3/2 of surface Al bonded to 3 N, and to Cl of the species; the mean of 2 at 0.56 and 2 at 1.25 in r²SCAN; its sort is unchecked against measurements", "r²SCAN": 0.91, "HSE06": 0.94, "PBEsol": 0.84}, {"member": "AlN(10-10), with one NH₂ on each top Al and one H on each top N", "note": "1s of surface N bonded to 2 H and Al, and to Hf of the species; its sort is unchecked against measurements", "r²SCAN": 1.8, "HSE06": 1.77, "PBEsol": 1.65}], "agreement": {"margin": 0.1, "all methods": {"on_each_member's_sign": {"agree": 2, "disagree": 0}, "on_each_pair's_order": {"agree": 1, "disagree": 0}}, "HSE06 against r²SCAN": {"on_each_member's_sign": {"agree": 2, "disagree": 0}, "on_each_pair's_order": {"agree": 1, "disagree": 0}, "mean_difference": 0.0, "mean_absolute_difference_as_percent_of_the_mean_size": 2.2, "mean_absolute_difference_in_changes_between_members_as_percent_of_their_mean_size": 6.7}, "PBEsol against r²SCAN": {"on_each_member's_sign": {"agree": 2, "disagree": 0}, "on_each_pair's_order": {"agree": 1, "disagree": 0}, "mean_difference": -0.11, "mean_absolute_difference_as_percent_of_the_mean_size": 8.1, "mean_absolute_difference_in_changes_between_members_as_percent_of_their_mean_size": 9.0}}}]}